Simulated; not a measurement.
{"material": "amorphous SiO₂/largely crystalline HfO₂ with an oxide layer of 75% V and 25% Tc", "family": "dipole layers between amorphous silica and largely crystalline hafnia", "design": {"dopant": "Tc", "codopant": "V", "share": 75}, "added_cations_1e14_per_cm2": {"Tc": 1.81, "V": 5.44}, "method": "Learned potentials made this structure. NEP89 quenched the two films, and PET-MAD relaxed them, and then, with every mass set to 25 u, melted the middle of the stack at 5000 K, held it at 3200 K for 4.5 ps, cooled it to 1400 K in 9 ps and then to 100 K, and relaxed it. r²SCAN at 500 eV (PAW, Γ point, dipole correction) then relaxed it for up to 12 steps, towards 0.12 eV/Å. Atoms tagged 0 stayed where the potentials put them, and those tagged 2 moved as one body. The undoped stacks' and crystalline oxides' values were calculated beforehand in the DFT code, with the same PAW files. A threshold shift is the vacuum step of a blank, which is the same stack with a layer of HfO₂, less this stack's. In trials with Tc alone, no chain of bonds joined the silica to the hafnia in 8 of 11 cells. The shift of such a cell is that of two separate faces with the oxide between them, and not of a bonded gate stack.", "check_against_measurements": "This method missed its check: for six elements, differences between mean shifts were 0.32 V off, where 0.25 was allowed and predicting no change gives 0.44. That supports a large change's direction, and not its size. The other quantities are unchecked. No measured shift was compared for Tc. No measured shift was compared for V.", "limits": "There is no silicon channel, gate metal or fixed charge, and the layer was put at the interface by hand. The potentials have no explicit long-range electrostatics. PET-MAD's energies favour large dipoles more than r²SCAN's do, so it probably exaggerates differences between layers. The slab's free faces can set its gap. The melt's height is fixed by an assumed volume for each oxide, which the added thickness mostly repeats.", "note": "This is one small glass. Its step scatters from glass to glass by 0.6 to 1.2 V, depending on the layer, so only the mean of many is a prediction. A state's shares are as the DFT code divides it among the atoms, and another division would give other shares.", "zero_of_the_shifts": "The blank only adds HfO₂ to HfO₂, which should shift nothing, yet its vacuum step lies 0.26 ± 0.05 V from that of the stack with no layer, for an unknown cause. So the zero of these shifts is unsure by about that much, and those from the blank were mostly more negative than the measured ones. This layer's mean shift is negative from the blank and positive from the stack with no layer, so the calculation doesn't show which way it moves a threshold.", "r2SCAN": {"vacuum_step_hafnia_less_silica_eV": -0.061, "slab_gap_eV": 0.874, "highest_filled_state_shares": {"Si": 0.0, "O": 0.95, "Hf": 0.05, "Tc": 0.0, "V": 0.0}, "lowest_empty_state_shares": {"Si": 0.01, "O": 0.29, "Hf": 0.0, "Tc": 0.0, "V": 0.7}, "threshold_shift_V": -1.358, "largest_force_left_eV_per_angstrom": 0.119, "dopants": {"Tc": {"effective_coordination_number": 3.94, "oxygen_bond_angstrom": 1.714, "share_of_its_oxygens_on_Si": 0.0, "share_of_its_oxygens_on_Hf": 0.38}, "V": {"effective_coordination_number": 3.69, "oxygen_bond_angstrom": 1.714, "share_of_its_oxygens_on_Si": 0.38, "share_of_its_oxygens_on_Hf": 0.19}}, "Si_O_Si_bridges": 44, "oxygens_on_one_Si": 8, "O_O_bonds": 0}, "structure_from_the_learned_potentials": {"cell_angstrom": [10.5, 10.5, 31.0], "elements": "Si O O Si Si Si Si O O Si Si O Si O O O O O O Si O O Si O O O O Si O Si O Si O O O O O O Si O O O Si O Si O Si Si O Si O Si Si O O Si O O O O O O O Si O Si O O O O O O O O O Hf Hf Hf O O O Hf O Hf O Hf O Hf Hf Hf O O O Hf O O Hf Hf O O Hf Hf O O O Hf O O Hf O O Hf O O O O O Hf Hf O O Hf O O Hf O O Hf Hf O O O O O O O O O O O Hf O O O O O Tc V O O V O Tc O O V O V O O O O V O O O O V O O O O O O", "tags": "000110000011010101110110011001011111011101001111100011011110010010101010121212222212222122112112112121211122111211212122112212222111211211211122111111111111111111111111111111", "positions_angstrom": [[0.76, 0.581, 6.098], [4.452, 4.374, 8.264], [8.65, 3.185, 6.987], [2.689, 4.172, 13.925], [9.726, 5.463, 10.406], [4.683, 7.5, 6.797], [5.706, 1.906, 6.19], [0.191, 9.733, 6.804], [2.17, 0.05, 5.445], [8.631, 1.666, 6.398], [6.98, 6.508, 10.883], [4.317, 7.7, 10.579], [9.533, 9.768, 7.947], [9.99, 6.013, 13.814], [4.379, 6.017, 6.184], [0.292, 4.972, 11.525], [1.183, 1.844, 7.023], [0.443, 1.424, 11.358], [8.351, 5.738, 11.26], [7.131, 1.776, 12.015], [5.341, 3.475, 5.925], [5.564, 9.933, 9.512], [4.908, 0.35, 13.1], [3.704, 10.429, 7.7], [3.813, 7.754, 8.153], [4.341, 4.242, 13.567], [10.142, 6.998, 9.964], [9.352, 4.511, 7.59], [2.787, 3.875, 6.287], [0.736, 5.965, 12.762], [4.206, 8.718, 5.807], [4.413, 2.261, 11.02], [10.11, 10.311, 9.36], [4.096, 1.643, 12.477], [8.699, 4.393, 15.673], [6.477, 0.805, 13.141], [7.197, 1.58, 5.647], [6.744, 8.075, 11.273], [3.239, 4.344, 9.371], [6.853, 5.712, 14.037], [8.646, 0.603, 7.64], [3.817, 3.741, 10.77], [1.56, 3.396, 7.234], [2.054, 3.38, 8.779], [3.109, 7.42, 9.554], [2.154, 5.587, 13.379], [0.498, 8.113, 10.844], [0.78, 1.947, 12.867], [1.821, 8.369, 9.904], [7.62, 7.162, 7.946], [9.89, 1.242, 5.404], [4.726, 0.668, 8.73], [5.391, 8.891, 10.775], [1.921, 3.082, 12.99], [8.622, 8.436, 7.943], [9.845, 0.32, 10.888], [6.944, 6.567, 9.282], [3.803, 1.372, 9.829], [1.355, 0.631, 13.624], [9.582, 4.357, 9.186], [0.354, 4.46, 6.955], [10.129, 9.337, 11.516], [4.675, 0.869, 5.47], [4.265, 4.461, 6.639], [8.405, 1.028, 11.32], [3.661, 10.243, 6.075], [2.683, 5.849, 9.633], [8.454, 5.859, 7.362], [1.015, 7.43, 12.198], [5.608, 1.663, 7.807], [6.044, 2.144, 10.843], [6.298, 7.531, 7.059], [7.656, 5.01, 21.75], [6.603, 1.531, 25.593], [7.325, 6.697, 19.956], [5.165, 1.53, 24.068], [6.058, 8.337, 20.158], [10.42, 5.025, 24.063], [6.277, 10.279, 23.781], [9.048, 5.024, 25.532], [3.751, 6.785, 23.588], [10.415, 1.529, 24.065], [2.096, 6.638, 19.91], [5.162, 8.531, 24.073], [3.749, 10.283, 23.585], [7.75, 10.278, 25.166], [9.009, 3.27, 23.58], [3.455, 6.753, 21.457], [7.753, 6.777, 25.166], [7.754, 3.274, 25.164], [2.397, 1.482, 21.738], [2.348, 5.026, 21.788], [3.792, 8.535, 25.545], [0.94, 4.974, 20.235], [7.684, 8.739, 21.304], [9.003, 6.78, 23.581], [3.64, 10.298, 21.44], [9.018, 10.258, 21.504], [1.351, 8.53, 25.593], [10.115, 6.755, 19.929], [2.5, 6.78, 25.17], [6.082, 1.698, 20.104], [6.286, 3.278, 23.772], [4.936, 1.564, 21.913], [10.181, 1.548, 21.935], [3.501, 3.287, 21.511], [1.037, 3.277, 23.772], [6.609, 5.026, 25.593], [1.017, 1.592, 20.221], [6.635, 9.99, 15.718], [3.646, 3.55, 17.517], [2.502, 3.277, 25.167], [2.209, 4.13, 15.453], [4.814, 6.738, 19.965], [1.029, 6.779, 23.78], [4.907, 8.486, 21.928], [1.027, 10.28, 23.779], [8.763, 6.766, 21.41], [2.498, 10.281, 25.169], [9.044, 8.53, 25.536], [7.699, 1.286, 21.262], [6.183, 5.019, 20.286], [3.793, 1.53, 25.542], [3.758, 3.276, 23.584], [8.773, 3.251, 21.398], [6.278, 6.78, 23.782], [1.356, 5.027, 25.593], [10.414, 8.53, 24.065], [5.169, 5.027, 24.069], [10.143, 3.222, 19.962], [2.404, 0.014, 19.755], [10.165, 8.468, 21.927], [9.0, 10.28, 23.579], [4.899, 5.032, 21.931], [10.309, 10.271, 19.984], [6.604, 8.529, 25.596], [4.843, 3.299, 19.992], [2.132, 3.306, 20.039], [1.351, 1.533, 25.594], [5.208, 10.273, 20.081], [0.925, 8.362, 20.101], [1.488, 8.711, 18.199], [3.797, 5.028, 25.538], [9.043, 1.524, 25.538], [2.406, 8.586, 21.504], [8.438, 7.067, 15.834], [4.949, 4.506, 16.85], [9.313, 2.749, 15.218], [5.873, 5.507, 11.61], [4.36, 5.898, 16.119], [8.547, 5.882, 14.819], [4.132, 10.313, 14.39], [7.223, 10.242, 17.263], [3.845, 9.935, 17.583], [5.813, 3.616, 15.685], [2.52, 0.413, 14.931], [2.884, 1.824, 15.618], [2.311, 10.18, 17.897], [7.134, 3.276, 12.795], [8.18, 1.712, 15.62], [7.347, 3.346, 19.928], [1.658, 1.647, 18.015], [5.994, 4.601, 13.099], [8.898, 10.196, 17.288], [9.881, 2.474, 13.529], [6.572, 1.168, 18.12], [1.114, 4.327, 17.923], [1.736, 3.148, 16.999], [4.817, 9.685, 12.02], [10.153, 5.017, 21.873], [6.687, 8.893, 18.252], [0.177, 2.512, 16.165], [6.047, 4.978, 18.101], [1.667, 10.079, 16.095]]}, "structure_after_r2SCAN": {"cell_angstrom": [10.5, 10.5, 31.0], "elements": "Si O O Si Si Si Si O O Si Si O Si O O O O O O Si O O Si O O O O Si O Si O Si O O O O O O Si O O O Si O Si O Si Si O Si O Si Si O O Si O O O O O O O Si O Si O O O O O O O O O Hf Hf Hf O O O Hf O Hf O Hf O Hf Hf Hf O O O Hf O O Hf Hf O O Hf Hf O O O Hf O O Hf O O Hf O O O O O Hf Hf O O Hf O O Hf O O Hf Hf O O O O O O O O O O O Hf O O O O O Tc V O O V O Tc O O V O V O O O O V O O O O V O O O O O O", "tags": "000110000011010101110110011001011111011101001111100011011110010010101010121212222212222122112112112121211122111211212122112212222111211211211122111111111111111111111111111111", "positions_angstrom": [[0.76, 0.581, 6.098], [4.452, 4.374, 8.264], [8.65, 3.185, 6.987], [2.962, 3.968, 14.068], [9.85, 5.413, 10.421], [4.683, 7.5, 6.797], [5.706, 1.906, 6.19], [0.191, 9.733, 6.804], [2.17, 0.05, 5.445], [8.631, 1.666, 6.398], [7.115, 6.542, 10.916], [4.5, 7.643, 10.544], [9.533, 9.768, 7.947], [10.187, 5.74, 13.858], [4.379, 6.017, 6.184], [0.406, 4.825, 11.509], [1.183, 1.844, 7.023], [0.724, 1.184, 11.524], [8.505, 5.796, 11.27], [7.344, 1.74, 11.927], [5.341, 3.475, 5.925], [5.618, 9.916, 9.431], [5.202, 0.285, 13.072], [3.704, 10.429, 7.7], [3.813, 7.754, 8.153], [4.617, 4.152, 13.613], [10.351, 6.907, 9.954], [9.352, 4.511, 7.59], [2.787, 3.875, 6.287], [0.914, 5.736, 12.791], [4.206, 8.718, 5.807], [4.587, 2.227, 11.047], [10.178, 10.285, 9.349], [4.394, 1.622, 12.533], [9.115, 4.013, 15.753], [6.775, 0.701, 13.032], [7.197, 1.58, 5.647], [6.899, 8.132, 11.224], [3.278, 4.295, 9.404], [7.172, 5.535, 14.191], [8.646, 0.603, 7.64], [3.934, 3.687, 10.769], [1.56, 3.396, 7.234], [2.054, 3.38, 8.779], [3.228, 7.372, 9.596], [2.303, 5.318, 13.451], [0.66, 7.985, 10.913], [1.137, 1.592, 13.063], [1.984, 8.334, 10.022], [7.62, 7.162, 7.946], [9.89, 1.242, 5.404], [4.726, 0.668, 8.73], [5.517, 8.89, 10.714], [2.186, 2.824, 13.183], [8.622, 8.436, 7.943], [10.052, 0.226, 10.916], [6.998, 6.548, 9.306], [3.88, 1.338, 9.9], [1.798, 0.277, 13.751], [9.582, 4.357, 9.186], [0.354, 4.46, 6.955], [10.263, 9.213, 11.508], [4.675, 0.869, 5.47], [4.265, 4.461, 6.639], [8.653, 1.051, 11.253], [3.661, 10.243, 6.075], [2.774, 5.812, 9.703], [8.454, 5.859, 7.362], [1.142, 7.229, 12.246], [5.608, 1.663, 7.807], [6.212, 2.096, 10.784], [6.298, 7.531, 7.059], [8.708, 4.382, 21.943], [7.691, 0.9, 25.807], [8.383, 6.06, 20.143], [6.252, 0.898, 24.282], [7.125, 7.708, 20.362], [11.508, 4.394, 24.277], [7.365, 9.647, 23.995], [10.135, 4.393, 25.746], [4.839, 6.154, 23.802], [11.503, 0.898, 24.279], [3.156, 6.018, 20.133], [6.25, 7.9, 24.287], [4.837, 9.652, 23.799], [8.838, 9.647, 25.38], [10.097, 2.638, 23.794], [4.535, 6.15, 21.667], [8.841, 6.146, 25.38], [8.841, 2.643, 25.378], [3.46, 0.865, 21.985], [3.429, 4.42, 22.017], [4.879, 7.904, 25.759], [2.0, 4.361, 20.491], [8.779, 8.121, 21.467], [10.091, 6.148, 23.795], [4.721, 9.716, 21.639], [10.122, 9.628, 21.722], [2.439, 7.899, 25.807], [11.158, 6.118, 20.126], [3.588, 6.148, 25.384], [7.15, 1.068, 20.322], [7.374, 2.647, 23.986], [6.026, 0.943, 22.118], [11.253, 0.921, 22.153], [4.574, 2.678, 21.727], [2.124, 2.646, 23.986], [7.696, 4.394, 25.807], [2.07, 1.017, 20.472], [7.38, 9.445, 15.876], [4.394, 3.064, 17.604], [3.59, 2.646, 25.381], [2.778, 3.903, 15.64], [5.873, 6.115, 20.161], [2.117, 6.148, 23.994], [5.982, 7.851, 22.129], [2.115, 9.649, 23.993], [9.817, 6.132, 21.623], [3.586, 9.649, 25.383], [10.131, 7.898, 25.75], [8.79, 0.64, 21.444], [7.236, 4.382, 20.466], [4.881, 0.899, 25.756], [4.846, 2.645, 23.798], [9.818, 2.621, 21.624], [7.366, 6.149, 23.996], [2.444, 4.396, 25.807], [11.502, 7.899, 24.279], [6.257, 4.396, 24.283], [11.194, 2.61, 20.209], [3.613, -0.308, 19.832], [11.257, 7.83, 22.12], [10.087, 9.649, 23.793], [5.979, 4.41, 22.124], [11.458, 9.655, 20.205], [7.691, 7.897, 25.81], [5.896, 2.654, 20.188], [3.199, 2.705, 20.255], [2.438, 0.902, 25.808], [6.284, 9.636, 20.29], [1.963, 7.7, 20.276], [2.664, 8.21, 18.434], [4.884, 4.397, 25.752], [10.131, 0.893, 25.752], [3.492, 8.046, 21.587], [8.896, 6.657, 16.084], [5.69, 4.07, 17.008], [9.845, 2.363, 15.534], [6.074, 5.557, 11.759], [5.125, 5.592, 16.59], [8.874, 5.53, 14.996], [4.628, 10.148, 14.413], [8.1, 9.596, 17.38], [4.792, 9.598, 17.537], [6.344, 3.356, 15.599], [3.006, 0.083, 15.057], [3.324, 1.541, 15.668], [3.315, 9.752, 18.079], [7.349, 3.229, 12.71], [8.801, 1.281, 16.04], [8.405, 2.714, 20.129], [2.47, 1.225, 18.141], [6.258, 4.537, 13.182], [9.77, 9.511, 17.26], [10.254, 2.018, 13.821], [7.597, 0.496, 18.346], [1.972, 3.878, 18.236], [2.445, 2.728, 17.196], [4.924, 9.707, 11.929], [11.208, 4.405, 22.104], [7.611, 8.234, 18.378], [0.767, 2.295, 16.425], [6.92, 4.248, 18.218], [2.399, 9.707, 16.322]]}, "run_times": ["melt and quench of 2 cells with the learned potential PET-MAD, 64 runs (174 atoms): 2,580 to 5,944 s each on 4 vCPUs (AMD EPYC, Intel Xeon).", "r²SCAN relaxation, 127 runs (174 atoms): 127 to 1,290 s each on 16 vCPUs (AMD EPYC, Intel Xeon).", "HSE06 single point, 4 runs (174 atoms): 1,443 to 2,003 s each on 16 vCPUs (Intel Xeon)."]}